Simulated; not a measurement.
{"material": "amorphous Ge₂₈As₂₃Te₃₀Se₁₉", "family": "infrared chalcogenide glasses", "design": {"base": "As", "second": "Se", "second_percent": 19, "third": "Ge", "third_percent": 28, "fourth": "Te", "fourth_percent": 30}, "nominal_atomic_percent": {"As": 23.0, "Ge": 28.0, "Se": 19.0, "Te": 30.0}, "method": "One cell of this glass, which learned potentials quenched from the melt and DFT then relaxed. One cell's values scatter about the glass's. The melts were cooled under a load, which was chosen to bring six trial glasses near their measured densities. So fast a quench leaves more disorder than a real glass has, and the composition may really crystallise or unmix. VASP then calculated the cells in r²SCAN+rVV10 at one k-point, without spin. A cell counts as relaxed if no force is over 0.15 eV/Å. A learned potential proposes how the ions follow a strain or a field, and directions in which it slides are pinned. That can leave one cell's modulus a fifth too high. The moduli are Voigt's averages, an upper bound. Neighbours are counted within 0.4 Å of the sum of their covalent radii but not across four-membered rings, and their means are over the atoms. The mean bond length averages each kind of bond's median. The formation energy is from the elements' crystals and molecules, whose runs had their own cutoff and k-meshes, with no correction. The electrons' responses are plain r²SCAN's. The spectrum is of independent electrons on a finer mesh, with the empty bands raised by HSE06's shift. Tauc's line is fitted where α is 100,000 to 400,000 per cm. The index is at 1550 nm, from that spectrum alone. The index leaves out the defects' absorption, below the Tauc gap or under 0.25 eV in r²SCAN. A nearly gapless cell's index can be a fifth from the others'.", "check_against_measurements": {"summary": "Against measurements on chalcogenide films and glasses, this method's mean error, and its root-mean-square error in a change, were: density 3% low and 4% (32 cases, and 1 with no value); Young's modulus 14% low and 20% (32 cases); index 7% high and 11% (18 cases); dielectric constant κ 4% high and 24% (8 cases, and 2 with no value); Tauc gap 22% low and 29% (27 cases). Over amorphous materials of all sorts, they were 1% high and 2% for 50 bond lengths, and 1% high and 13% for 53 coordination numbers. Between like materials the Tauc gap did no better than predicting no change. There were too few cases to judge dielectric constant κ. No formation energy or thermal conductivity was compared.", "properties": {"density": {"bar": "met", "least_change_taken_as_resolved": "10%"}, "Young's modulus": {"bar": "missed, with an error in a change of 20%, against a bar of 13% and 44% for predicting no change", "least_change_taken_as_resolved": "22%"}, "refractive index": {"bar": "missed, with an error in a change of 11%, against a bar of 3.5% and 22% for predicting no change", "least_change_taken_as_resolved": "13%"}, "mean bond length": {"bar": "missed, with an error in a change of 2.7% among films, against a bar of 2% and 22% for predicting no change", "least_change_taken_as_resolved": "4%"}, "mean coordination number": {"bar": "missed, with an error in a change of 13% (15% among films), against a bar of 10% and 69% for predicting no change", "least_change_taken_as_resolved": "17%"}}, "failed": {"Tauc gap, between like materials": "an error in a change of 29%, against a bar of 9% and 24% for predicting no change"}}, "doubts": ["Its gap in r²SCAN is under 0.25 eV on the spectrum's finer mesh, and defect levels often inflate such a cell's ε∞, which here is 13.1."], "atoms_in_the_cell": {"As": 22, "Ge": 27, "Se": 18, "Te": 29}, "density_g_per_cm3": 4.988, "youngs_modulus_gpa": 22.458, "mean_coordination": 2.833, "mean_bond_length_angstrom": 2.54, "formation_energy_ev_per_atom": 0.015, "static_dielectric_constant": 16.934, "refractive_index": 4.018, "tauc_gap_ev": 0.73, "bulk_modulus_gpa": 17.169, "shear_modulus_gpa": 8.759, "electronic_dielectric_constant": 13.102, "hse06_gap_between_levels_at_gamma_ev": 0.569, "failures": [], "structure_from_the_learned_potential": {"cubic_cell_side_angstrom": 14.198, "positions_angstrom": {"As": [[11.725, 1.909, 12.73], [5.591, 4.244, 8.445], [6.29, 9.549, 6.759], [1.86, 4.534, 9.187], [13.568, 2.876, 6.847], [10.745, 7.704, 4.609], [8.006, 10.912, 10.497], [13.114, 2.999, 4.404], [0.216, 7.109, 0.539], [6.964, 11.062, 3.477], [2.606, 6.921, 1.381], [14.083, 11.648, 7.237], [7.311, 11.595, 5.872], [8.19, 8.019, 6.882], [10.665, 10.871, 3.295], [5.489, 13.346, 0.746], [0.95, 4.804, 6.904], [12.76, 13.936, 4.364], [11.813, 4.301, 13.429], [12.983, 11.776, 3.189], [7.323, 1.156, 3.876], [10.916, 9.933, 5.629]], "Ge": [[10.686, 3.192, 4.754], [5.846, 8.91, 3.03], [4.012, 9.059, 1.314], [7.537, 6.406, 8.734], [9.118, 3.468, 8.302], [0.777, 6.382, 12.403], [4.898, 12.182, 2.804], [1.465, 13.78, 8.747], [11.698, 12.433, 9.738], [6.298, 3.543, 1.196], [11.082, 1.441, 0.934], [13.016, 6.987, 5.217], [5.281, 12.907, 6.444], [7.563, 3.551, 3.309], [3.558, 4.937, 0.273], [6.896, 6.689, 5.212], [0.015, 9.833, 11.339], [6.41, 11.444, 13.665], [9.698, 10.337, 12.212], [3.664, 0.669, 9.404], [13.294, 10.416, 5.208], [3.532, 2.893, 8.442], [1.497, 0.924, 12.346], [9.33, 6.719, 11.462], [1.153, 1.135, 6.615], [7.584, 0.272, 1.51], [5.122, 5.995, 11.553]], "Se": [[9.769, 4.26, 2.816], [10.98, 8.418, 11.653], [12.885, 10.314, 8.837], [6.527, 4.337, 5.325], [0.481, 8.591, 4.578], [2.482, 4.597, 12.374], [11.048, 2.152, 9.04], [9.903, 5.799, 9.318], [1.635, 7.961, 10.9], [5.841, 5.641, 14.177], [13.539, 5.228, 3.649], [9.394, 11.956, 8.925], [7.16, 7.659, 10.912], [3.514, 11.416, 7.126], [7.656, 2.087, 14.11], [0.95, 13.953, 4.642], [10.208, 4.743, 6.452], [7.037, 12.719, 11.768]], "Te": [[9.283, 5.146, 13.466], [13.383, 6.594, 7.735], [7.707, 7.153, 2.804], [8.391, 9.889, 0.24], [0.146, 1.41, 10.198], [2.979, 5.924, 3.733], [9.586, 0.844, 5.085], [3.866, 2.651, 1.473], [9.791, 13.319, 0.824], [0.6, 2.498, 0.063], [3.871, 6.281, 8.759], [12.92, 5.249, 11.249], [11.424, 8.581, 2.228], [6.055, 0.167, 8.434], [12.209, 13.461, 6.947], [6.428, 3.765, 10.873], [11.693, 11.946, 12.397], [13.566, 0.323, 1.279], [9.788, 1.343, 11.124], [3.225, 2.677, 5.892], [2.662, 10.858, 2.582], [4.041, 1.173, 11.925], [4.432, 9.788, 13.061], [1.043, 12.766, 13.33], [0.013, 9.599, 0.054], [4.237, 14.109, 4.387], [4.446, 7.971, 5.145], [4.948, 10.3, 8.931], [2.031, 11.663, 10.914]]}}, "structure_relaxed_by_dft": {"cubic_cell_side_angstrom": 14.272, "positions_angstrom": {"As": [[11.823, 1.963, 12.699], [5.651, 4.336, 8.413], [6.291, 9.574, 6.839], [1.882, 4.471, 9.275], [13.64, 2.855, 6.988], [10.914, 7.602, 4.559], [8.037, 10.957, 10.469], [13.117, 3.002, 4.548], [0.181, 7.255, 0.429], [7.006, 11.075, 3.496], [2.591, 6.917, 1.631], [14.133, 11.694, 7.21], [7.3, 11.603, 5.888], [8.229, 8.124, 6.97], [10.663, 10.818, 3.345], [5.561, 13.352, 0.752], [1.039, 4.711, 6.954], [12.734, 13.89, 4.333], [11.919, 4.348, 13.518], [12.962, 11.739, 3.17], [7.352, 1.115, 3.904], [11.008, 9.804, 5.675]], "Ge": [[10.664, 3.313, 4.875], [5.956, 8.862, 3.009], [4.046, 8.989, 1.33], [7.545, 6.508, 8.869], [9.095, 3.594, 8.44], [0.817, 6.518, 12.408], [4.936, 12.185, 2.812], [1.583, 13.989, 8.877], [11.822, 12.445, 9.767], [6.302, 3.522, 1.173], [11.142, 1.534, 0.852], [13.172, 6.931, 5.243], [5.269, 12.945, 6.459], [7.527, 3.504, 3.312], [3.595, 5.093, 0.268], [7.056, 6.661, 5.285], [14.221, 9.923, 11.251], [6.414, 11.441, 13.721], [9.677, 10.365, 12.244], [3.783, 0.734, 9.48], [13.367, 10.394, 5.219], [3.624, 2.93, 8.507], [1.511, 1.177, 12.398], [9.367, 6.778, 11.555], [1.067, 1.017, 6.623], [7.665, 0.21, 1.534], [5.065, 6.221, 11.579]], "Se": [[9.763, 4.195, 2.843], [11.013, 8.464, 11.757], [12.917, 10.306, 8.769], [6.496, 4.293, 5.337], [0.583, 8.577, 4.79], [2.51, 4.722, 12.448], [10.978, 2.165, 9.053], [9.952, 5.935, 9.393], [1.64, 8.062, 10.837], [5.917, 5.627, 0.009], [13.858, 5.139, 3.766], [9.492, 12.074, 8.998], [7.235, 7.831, 11.077], [3.51, 11.477, 7.237], [7.61, 2.001, 14.159], [0.877, 13.9, 4.665], [10.038, 4.9, 6.469], [7.025, 12.719, 11.823]], "Te": [[9.357, 5.073, 13.442], [13.388, 6.325, 7.759], [7.848, 7.113, 2.837], [8.4, 9.909, 0.227], [0.248, 1.652, 10.158], [3.721, 5.612, 3.686], [9.479, 1.02, 5.379], [3.807, 2.737, 1.407], [9.934, 13.402, 0.92], [0.602, 2.76, 0.031], [3.918, 6.338, 8.874], [13.002, 5.333, 11.333], [11.521, 8.583, 2.183], [6.125, 0.175, 8.413], [12.205, 13.492, 6.938], [6.428, 3.994, 10.887], [11.676, 12.001, 12.405], [13.673, 0.568, 1.329], [9.773, 1.491, 11.235], [3.182, 2.474, 5.973], [2.726, 10.818, 2.616], [4.081, 1.145, 12.049], [4.408, 9.779, 13.148], [0.613, 13.177, 13.286], [0.215, 9.693, 14.197], [4.218, 14.102, 4.374], [4.553, 7.917, 5.113], [5.059, 10.443, 9.006], [1.811, 11.975, 10.871]]}}, "run_times": ["melt and quench on a learned NEP in LAMMPS, and an anneal on PET-MAD-S 1.6, 6 runs (96 to 104 atoms): 970 to 1,148 s each on 4 vCPUs (AMD EPYC).", "r²SCAN+rVV10 relaxation in VASP, 6 runs (96 to 104 atoms): 330 to 967 s each on 16 vCPUs (AMD EPYC, Intel Xeon).", "r²SCAN response to a field in VASP, 4 runs (96 to 104 atoms): 1,526 to 2,814 s each on 16 vCPUs (AMD EPYC, Intel Xeon).", "r²SCAN+rVV10 force constants in VASP, 4 runs (96 to 104 atoms): 473 to 683 s each on 16 vCPUs (AMD EPYC, Intel Xeon).", "r²SCAN+rVV10 elastic constants in VASP, 6 runs (96 to 104 atoms): 668 to 1,226 s each on 16 vCPUs (AMD EPYC, Intel Xeon).", "HSE06 levels in VASP, 4 runs (96 to 104 atoms): 202 to 267 s each on 16 vCPUs (AMD EPYC, Intel Xeon).", "r²SCAN optical spectrum in VASP, 4 runs (96 to 104 atoms): 410 to 936 s each on 16 vCPUs (AMD EPYC, Intel Xeon)."]}